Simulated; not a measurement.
{"material": "amorphous SiO₂/largely crystalline HfO₂ with an oxide layer of 75% Sc and 25% Nb", "family": "dipole layers between amorphous silica and largely crystalline hafnia", "design": {"dopant": "Sc", "codopant": "Nb", "share": 25}, "added_cations_1e14_per_cm2": {"Nb": 1.81, "Sc": 5.44}, "method": "Learned potentials made this structure. NEP89 quenched the two films, and PET-MAD relaxed them, and then, with every mass set to 25 u, melted the middle of the stack at 5000 K, held it at 3200 K for 4.5 ps, cooled it to 1400 K in 9 ps and then to 100 K, and relaxed it. r²SCAN at 500 eV (PAW, Γ point, dipole correction) then relaxed it for up to 12 steps, towards 0.12 eV/Å. Atoms tagged 0 stayed where the potentials put them, and those tagged 2 moved as one body. The undoped stacks' and crystalline oxides' values were calculated beforehand in the DFT code, with the same PAW files. A threshold shift is the vacuum step of a blank, which is the same stack with a layer of HfO₂, less this stack's.", "check_against_measurements": "This method missed its check: for six elements, differences between mean shifts were 0.32 V off, where 0.25 was allowed and predicting no change gives 0.44. That supports a large change's direction, and not its size. The other quantities are unchecked. No measured shift was compared for Nb. Measured with Sc alone, in other stacks: −0.05 V for a whole film of its oxide, with fixed charge taken out (Adachi et al., ECS Transactions 11(4), 157, 2007).", "limits": "There is no silicon channel, gate metal or fixed charge, and the layer was put at the interface by hand. The potentials have no explicit long-range electrostatics. PET-MAD's energies favour large dipoles more than r²SCAN's do, so it probably exaggerates differences between layers. The slab's free faces can set its gap. The melt's height is fixed by an assumed volume for each oxide, which the added thickness mostly repeats.", "note": "This is one small glass. Its step scatters from glass to glass by 0.6 to 1.2 V, depending on the layer, so only the mean of many is a prediction. A state's shares are as the DFT code divides it among the atoms, and another division would give other shares.", "zero_of_the_shifts": "The blank only adds HfO₂ to HfO₂, which should shift nothing, yet its vacuum step lies 0.26 ± 0.05 V from that of the stack with no layer, for an unknown cause. So the zero of these shifts is unsure by about that much, and those from the blank were mostly more negative than the measured ones. This layer's mean shift is negative from the blank and positive from the stack with no layer, so the calculation doesn't show which way it moves a threshold.", "threshold_shift_of_all_cells_V": {"mean": -0.209, "standard_error": 0.058, "cells": 128, "mean_from_the_stack_with_no_layer": 0.055}, "r2SCAN": {"vacuum_step_hafnia_less_silica_eV": -1.507, "slab_gap_eV": 3.695, "highest_filled_state_shares": {"O": 0.94, "Si": 0.04, "Hf": 0.0, "Sc": 0.01, "Nb": 0.0}, "lowest_empty_state_shares": {"O": 0.31, "Si": 0.01, "Hf": 0.04, "Sc": 0.05, "Nb": 0.59}, "threshold_shift_V": 0.541, "largest_force_left_eV_per_angstrom": 0.091, "dopants": {"Nb": {"effective_coordination_number": 4.35, "oxygen_bond_angstrom": 1.901, "share_of_its_oxygens_on_Si": 0.33, "share_of_its_oxygens_on_Hf": 0.33}, "Sc": {"effective_coordination_number": 4.66, "oxygen_bond_angstrom": 2.056, "share_of_its_oxygens_on_Si": 0.48, "share_of_its_oxygens_on_Hf": 0.59}}, "Si_O_Si_bridges": 39, "oxygens_on_one_Si": 19, "O_O_bonds": 0}, "HSE06_on_that_structure": {"vacuum_step_hafnia_less_silica_eV": -1.588, "slab_gap_eV": 4.862}, "structure_from_the_learned_potentials": {"cell_angstrom": [10.5, 10.5, 29.0], "elements": "O Si Si Si O O O Si O O O O O O O Si O O Si Si O O Si O O Si O O Si O Si O Si O Si O O O Si O O O O O Si Si O O O Si O O O O Si O O Si O O O O O Si O Si O Si Si Si O O O O Hf O O O Hf Hf O Hf O Hf Hf O O Hf O O O O Hf O O O O Hf Hf O O O Hf O O Hf O O O O Hf O Hf Hf O O Hf Hf Hf O O O O O O O O O Hf O O Hf Hf Hf Hf O O O O Hf O O O O O Sc O O O O Sc Nb Sc O Sc O Nb O Sc O O O O O Sc O", "tags": "0001010110010101001110110111000101111000000100001001010101111010110001011212121111122222121211121222222211212221121212112122121111212212112221111111111111111111111111", "positions_angstrom": [[7.743, 0.365, 5.566], [9.655, 6.299, 8.184], [7.18, 1.645, 6.441], [8.765, 6.296, 11.043], [1.966, 5.513, 5.768], [2.377, 3.343, 9.655], [10.245, 7.582, 7.399], [2.164, 9.657, 10.357], [6.03, 4.459, 11.043], [6.762, 8.245, 5.371], [7.498, 1.3, 8.019], [8.922, 4.686, 11.142], [8.402, 5.485, 7.534], [0.833, 8.516, 16.023], [0.429, 5.288, 8.106], [1.531, 8.249, 14.588], [3.124, 0.401, 6.792], [3.268, 7.054, 7.53], [10.263, 8.736, 12.108], [5.688, 5.992, 10.987], [0.809, 4.53, 12.206], [9.973, 4.476, 5.814], [10.075, 3.651, 11.777], [3.338, 2.398, 17.942], [5.882, 6.712, 7.358], [4.434, 6.05, 16.777], [9.103, 9.834, 11.882], [7.218, 10.053, 10.098], [1.796, 0.036, 7.662], [5.55, 1.588, 6.241], [4.544, 6.226, 8.116], [0.832, 8.859, 10.908], [3.195, 3.532, 8.208], [9.33, 6.816, 9.647], [4.359, 3.836, 14.669], [9.466, 7.264, 12.18], [3.746, 7.509, 16.673], [1.057, 1.199, 8.556], [6.973, 10.341, 8.568], [4.412, 6.795, 5.232], [4.245, 4.676, 7.734], [9.366, 8.758, 5.38], [4.045, 2.17, 8.317], [7.262, 2.267, 14.514], [7.913, 9.271, 5.96], [8.308, 4.665, 6.136], [7.144, 5.593, 5.333], [2.264, 9.379, 8.707], [2.794, 3.754, 14.519], [2.872, 6.86, 5.952], [5.365, 10.351, 8.21], [4.794, 6.442, 9.707], [7.734, 9.245, 7.609], [3.436, 9.11, 11.176], [6.051, 6.814, 5.747], [0.048, 2.533, 10.68], [7.751, 3.126, 6.11], [7.532, 10.115, 11.664], [7.094, 1.005, 12.368], [4.805, 2.68, 15.695], [3.36, 5.392, 17.834], [1.903, 3.441, 7.196], [7.195, 6.755, 11.112], [0.908, 4.65, 6.673], [5.091, 6.782, 12.365], [4.606, 1.661, 16.87], [0.64, 10.018, 6.691], [0.274, 8.526, 6.2], [4.538, 0.976, 7.359], [1.412, 2.025, 9.929], [1.712, 7.989, 5.562], [3.038, 8.925, 14.452], [8.256, 9.293, 17.76], [2.166, 5.794, 21.947], [9.839, 2.247, 19.633], [10.139, 2.299, 21.74], [3.424, 4.035, 19.994], [2.166, 9.295, 21.95], [4.536, 2.355, 19.738], [7.418, 4.038, 18.228], [5.992, 0.468, 16.362], [9.902, 5.863, 19.588], [2.074, 0.764, 10.756], [3.632, 9.293, 23.347], [6.296, 0.55, 22.245], [7.412, 2.302, 21.948], [4.884, 5.8, 21.763], [6.296, 7.548, 22.246], [5.989, 0.497, 20.063], [4.927, 0.547, 23.72], [8.285, 5.923, 18.161], [7.742, 4.05, 23.764], [9.925, 9.374, 19.614], [6.03, 4.065, 19.935], [0.733, 7.636, 19.941], [7.409, 9.3, 21.95], [3.469, 0.632, 19.836], [3.632, 2.293, 23.347], [8.889, 2.299, 23.328], [10.181, 7.549, 23.695], [7.741, 0.551, 23.763], [10.137, 5.798, 21.74], [3.631, 5.794, 23.345], [4.884, 9.299, 21.764], [3.47, 7.311, 19.752], [1.999, 0.66, 18.348], [2.484, 7.543, 23.764], [5.193, 3.652, 13.351], [2.484, 4.044, 23.763], [4.927, 7.545, 23.721], [1.052, 0.544, 22.228], [8.106, 9.833, 14.835], [4.591, 5.67, 19.697], [1.052, 4.044, 22.226], [2.68, 9.241, 18.479], [2.484, 0.543, 23.768], [7.214, 7.605, 18.491], [8.889, 5.798, 23.328], [6.792, 7.125, 13.459], [0.73, 2.342, 18.188], [10.182, 4.045, 23.696], [0.72, 4.065, 20.146], [10.18, 0.548, 23.696], [4.927, 4.047, 23.722], [5.743, 6.006, 17.834], [4.885, 2.3, 21.764], [8.794, 4.056, 19.705], [5.59, 9.09, 18.061], [4.343, 9.201, 19.68], [9.724, 1.35, 15.729], [2.167, 2.292, 21.95], [4.588, 9.257, 15.93], [1.051, 7.545, 22.226], [8.888, 9.298, 23.328], [7.14, 0.489, 18.411], [7.411, 5.799, 21.949], [4.755, 5.266, 15.439], [8.712, 7.7, 19.828], [7.742, 7.548, 23.762], [6.296, 4.049, 22.246], [10.137, 9.298, 21.74], [0.755, 5.73, 18.131], [8.268, 2.15, 18.222], [0.237, 10.115, 17.899], [5.863, 7.909, 15.012], [1.884, 4.011, 18.502], [3.524, 0.402, 16.69], [6.005, 7.468, 20.103], [0.794, 0.553, 20.135], [6.632, 9.03, 12.501], [1.338, 4.873, 14.029], [6.794, 0.503, 14.333], [6.97, 3.619, 12.645], [5.735, 2.164, 18.063], [2.05, 7.352, 18.218], [7.989, 3.905, 16.34], [9.114, 2.991, 15.143], [1.721, 6.74, 14.191], [9.778, 9.86, 16.147], [8.674, 0.429, 19.873], [9.199, 3.027, 13.032], [5.003, 10.335, 14.114], [0.012, 4.133, 15.298], [7.488, 5.359, 13.579], [4.356, 8.837, 12.797], [0.47, 9.002, 13.543]]}, "structure_after_r2SCAN": {"cell_angstrom": [10.5, 10.5, 29.0], "elements": "O Si Si Si O O O Si O O O O O O O Si O O Si Si O O Si O O Si O O Si O Si O Si O Si O O O Si O O O O O Si Si O O O Si O O O O Si O O Si O O O O O Si O Si O Si Si Si O O O O Hf O O O Hf Hf O Hf O Hf Hf O O Hf O O O O Hf O O O O Hf Hf O O O Hf O O Hf O O O O Hf O Hf Hf O O Hf Hf Hf O O O O O O O O O Hf O O Hf Hf Hf Hf O O O O Hf O O O O O Sc O O O O Sc Nb Sc O Sc O Nb O Sc O O O O O Sc O", "tags": "0001010110010101001110110111000101111000000100001001010101111010110001011212121111122222121211121222222211212221121212112122121111212212112221111111111111111111111111", "positions_angstrom": [[7.743, 0.365, 5.566], [9.655, 6.299, 8.184], [7.18, 1.645, 6.441], [8.81, 6.264, 11.036], [1.966, 5.513, 5.768], [2.388, 3.329, 9.657], [10.245, 7.582, 7.399], [2.2, 9.636, 10.35], [6.056, 4.428, 11.02], [6.762, 8.245, 5.371], [7.498, 1.3, 8.019], [8.989, 4.663, 11.113], [8.402, 5.485, 7.534], [0.92, 8.466, 15.966], [0.429, 5.288, 8.106], [1.618, 8.214, 14.531], [3.124, 0.401, 6.792], [3.268, 7.054, 7.53], [10.325, 8.687, 12.081], [5.716, 5.961, 10.98], [0.879, 4.463, 12.177], [9.973, 4.476, 5.814], [10.12, 3.616, 11.754], [3.431, 2.337, 17.911], [5.882, 6.712, 7.358], [4.512, 5.982, 16.74], [9.16, 9.774, 11.83], [7.223, 10.036, 10.092], [1.796, 0.036, 7.662], [5.55, 1.588, 6.241], [4.544, 6.226, 8.116], [0.89, 8.796, 10.883], [3.195, 3.532, 8.208], [9.345, 6.824, 9.645], [4.41, 3.767, 14.661], [9.514, 7.221, 12.184], [3.826, 7.443, 16.64], [1.057, 1.199, 8.556], [6.973, 10.341, 8.568], [4.412, 6.795, 5.232], [4.245, 4.676, 7.734], [9.366, 8.758, 5.38], [4.045, 2.17, 8.317], [7.333, 2.224, 14.498], [7.913, 9.271, 5.96], [8.308, 4.665, 6.136], [7.144, 5.593, 5.333], [2.264, 9.379, 8.707], [2.835, 3.681, 14.585], [2.872, 6.86, 5.952], [5.365, 10.351, 8.21], [4.821, 6.43, 9.706], [7.734, 9.245, 7.609], [3.493, 9.103, 11.148], [6.051, 6.814, 5.747], [0.062, 2.489, 10.664], [7.751, 3.126, 6.11], [7.586, 10.059, 11.646], [7.158, 0.944, 12.358], [4.911, 2.637, 15.694], [3.443, 5.314, 17.795], [1.903, 3.441, 7.196], [7.237, 6.701, 11.117], [0.908, 4.65, 6.673], [5.144, 6.754, 12.362], [4.704, 1.596, 16.847], [0.64, 10.018, 6.691], [0.274, 8.526, 6.2], [4.538, 0.976, 7.359], [1.434, 2.004, 9.927], [1.712, 7.989, 5.562], [3.132, 8.875, 14.419], [8.35, 9.216, 17.732], [2.224, 5.706, 21.911], [9.925, 2.159, 19.596], [10.197, 2.21, 21.705], [3.495, 3.965, 19.968], [2.225, 9.206, 21.914], [4.604, 2.29, 19.709], [7.508, 3.946, 18.206], [6.099, 0.406, 16.333], [9.974, 5.784, 19.55], [2.098, 0.74, 10.747], [3.69, 9.205, 23.312], [6.355, 0.462, 22.21], [7.47, 2.213, 21.912], [4.942, 5.711, 21.728], [6.355, 7.46, 22.21], [6.056, 0.401, 20.036], [4.985, 0.459, 23.684], [8.365, 5.84, 18.141], [7.801, 3.962, 23.728], [10.009, 9.291, 19.572], [6.101, 3.983, 19.898], [0.809, 7.556, 19.908], [7.467, 9.211, 21.915], [3.539, 0.561, 19.807], [3.69, 2.204, 23.312], [8.947, 2.21, 23.292], [10.24, 7.46, 23.659], [7.799, 0.463, 23.727], [10.196, 5.709, 21.705], [3.689, 5.705, 23.31], [4.942, 9.21, 21.728], [3.545, 7.231, 19.712], [2.095, 0.584, 18.31], [2.542, 7.454, 23.728], [5.199, 3.559, 13.317], [2.542, 3.955, 23.728], [4.986, 7.456, 23.685], [1.111, 0.455, 22.193], [8.208, 9.78, 14.804], [4.669, 5.595, 19.66], [1.11, 3.955, 22.19], [2.76, 9.161, 18.45], [2.542, 0.455, 23.733], [7.302, 7.527, 18.454], [8.947, 5.709, 23.292], [6.87, 7.057, 13.448], [0.825, 2.264, 18.162], [10.241, 3.957, 23.66], [0.792, 3.982, 20.106], [10.238, 0.46, 23.66], [4.986, 3.959, 23.686], [5.82, 5.944, 17.787], [4.943, 2.212, 21.729], [8.878, 3.968, 19.666], [5.673, 9.024, 18.032], [4.423, 9.129, 19.646], [9.849, 1.33, 15.672], [2.225, 2.204, 21.914], [4.683, 9.185, 15.896], [1.11, 7.456, 22.19], [8.946, 9.209, 23.292], [7.229, 0.401, 18.399], [7.469, 5.71, 21.913], [4.823, 5.213, 15.389], [8.783, 7.625, 19.798], [7.8, 7.46, 23.727], [6.355, 3.961, 22.211], [10.196, 9.21, 21.705], [0.832, 5.661, 18.1], [8.357, 2.058, 18.199], [0.32, 10.059, 17.861], [5.985, 7.858, 15.016], [1.964, 3.938, 18.459], [3.636, 0.331, 16.682], [6.084, 7.384, 20.064], [0.87, 0.462, 20.098], [6.701, 8.964, 12.48], [1.434, 4.836, 13.985], [6.885, 0.455, 14.331], [6.98, 3.552, 12.609], [5.823, 2.064, 18.051], [2.139, 7.276, 18.181], [8.072, 3.83, 16.322], [9.193, 2.958, 15.092], [1.812, 6.709, 14.104], [9.87, 9.83, 16.107], [8.749, 0.335, 19.852], [9.244, 2.993, 13.0], [5.091, 10.294, 14.09], [0.047, 4.157, 15.215], [7.523, 5.276, 13.553], [4.441, 8.814, 12.752], [0.556, 8.976, 13.498]]}, "run_times": ["melt and quench of 2 cells with the learned potential PET-MAD, 64 runs (166 atoms): 2,977 to 4,756 s each on 4 vCPUs (AMD EPYC, Intel Xeon).", "r²SCAN relaxation, 128 runs (166 atoms): 106 to 1,069 s each on 16 vCPUs (AMD EPYC, Intel Xeon).", "HSE06 single point, 4 runs (166 atoms): 467 to 502 s each on 16 vCPUs (AMD EPYC)."]}